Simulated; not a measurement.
{"formula": "Cs2YbBr2F2", "space_group": "I4/mmm", "property": "band gap under pressure", "method": {"name": "r²SCAN+rVV10, from cells of slightly less and more volume with the shape and atoms relaxed, at 0 K", "program": "dft", "known_error": "In our tests of r²SCAN on nine mostly stiff crystals without moments, the gap's dE/d ln V was on average 1.0 eV from the measured one and its dE/dP 7 meV per GPa, though a soft crystal's error per GPa can be many times that."}, "notes": ["The remaining notes are on the crystal's structure and ground state.", "r²SCAN binds trivalent Yb too weakly, by about 0.6 eV for each Yb atom beyond its usual error, and divalent YbCl₂ by 0.4, in our tests against measurement.", "r²SCAN puts ytterbium's filled 4f states too high, so the real gap may be much wider than r²SCAN's.", "The ground state's two gaps alone don't show whether spin–orbit coupling has inverted the bands.", "With spin–orbit coupling a gap in r²SCAN+rVV10 is usually too narrow, unless the bands are inverted, so it needn't be nearer the real one than the gap without."], "caution": "Some of these results are doubtful; see the notes after them.", "values": {"gap_slope_with_pressure_meV_per_GPa": 141, "gap_slope_with_log_volume_eV": -3.69, "least_direct_gap_slope_with_log_volume_eV": -3.69, "hydrostatic_bulk_modulus_GPa": 26.3}, "structure": {"cell": {"a": 4.787, "c": 17.264}, "sites": [["Cs", "4e", 0, 0, 0.3763], ["Yb", "2a", 0, 0, 0], ["Br", "4e", 0, 0, 0.1672], ["F", "4c", 0, 0.5, 0]], "relaxed_in": "r²SCAN+rVV10", "starting_structure": "a calculated one from the Open Quantum Materials Database"}, "ground_state": {"method": "r²SCAN+rVV10", "program": "dft", "energy_above_hull_meV_per_atom": 117, "band_gap_eV": 0.59, "band_gap_with_spin_orbit_eV": 0.09, "magnetic_order": "none"}, "notes_on_the_results": {"notes": ["With 2% less and more volume (steps of 0.02 in ln V), and the shape and atoms relaxed, the pressure changes by +0.56 and −0.49 GPa, which is a bulk modulus of 26.3 GPa. Each 1% of volume changes a by 0.25% and c by 0.50%.", "The r²SCAN+rVV10 gap changes by +76 meV when squeezed and by −72 meV when stretched, so dE/d ln V is −3.69 eV and dE/dP is 140.7 meV per GPa.", "The gap stays direct, so the least direct gap has nearly the same slope.", "Spin–orbit coupling more than halves the gap in r²SCAN+rVV10, so these values, which leave it out, may be far off."]}, "run_times": {"this_property": ["r²SCAN+rVV10 relaxation in a fixed cell, 5 runs (7 atoms, 243 k-points): from 4 s (1 step) to 6 s (3 steps) on 16 vCPUs (AMD EPYC), summing to 24 s.", "r²SCAN+rVV10 single point with band energies, 3 runs (7 atoms, 147 k-points, bands at 26 k-points): 5 to 7 s each on 4 vCPUs (AMD EPYC), summing to 17 s.", "Together these used 7.5 vCPU-minutes."]}}